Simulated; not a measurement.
{"formula": "Ca6ZrO8", "space_group": "Fm-3m", "property": "phonon spectrum", "method": {"name": "harmonic phonons by finite displacements in r²SCAN", "program": "The DFT code for the forces and phonopy 4.13 for the interpolation, with our own scripts for the force constants and sums", "known_error": "In our tests of r²SCAN on insulators without moments, the highest optical frequency at Γ, without any longitudinal shift, was typically 1.3% from the measured one (91 crystals) and the entropy at 298 K 1.2% (62), with nine in ten within about 6 and 4%, but one soft polar mode was 30% too low."}, "notes": ["The force constants are from frozen waves at 6 distinct wavevectors, on a superlattice that is at least 19 Å across.", "The LO–TO splitting is from Born charges and ε∞ found by perturbation theory with r²SCAN.", "The sums over the modes are given whether or not the crystal survives to each temperature, and leave out anharmonicity and thermal expansion.", "An instability between the calculated wavevectors could be missed, as could a weak one to a uniform strain.", "The Debye temperature is that of a Debye spectrum with the same mean frequency, and can lie far from the usual one, which rests on the sound waves.", "The dispersion's lines are in the reciprocal axes of the conventional cell, and run from Γ up to the wave that doubles the primitive cell. A point with * is interpolated, which is least sure for the lowest branches, and can make a real mode imaginary. At ζ = 0 the longitudinal modes have their shift for that direction.", "The remaining notes are on the crystal's structure and ground state.", "The gap in r²SCAN is typically 20 to 30% too narrow, by our tests."], "values": {"has_imaginary_modes": false, "highest_frequency_cm-1": 611, "optical_frequencies_at_gamma_cm-1": [120, 120, 120, 170, 170, 170, 195, 195, 217, 217, 217, 269, 269, 269, 288, 288, 288, 296, 296, 296, 300, 300, 300, 325, 325, 325, 336, 336, 336, 387, 404, 404, 404, 442, 442, 446, 446, 446, 487, 487, 487, 607], "frequencies_at_zone_boundary_cm-1": {"L": [100, 100, 123, 147, 147, 156, 156, 187, 198, 216, 221, 221, 239, 239, 252, 252, 263, 287, 287, 289, 294, 294, 306, 314, 314, 317, 327, 333, 333, 338, 338, 340, 371, 418, 418, 425, 425, 440, 440, 444, 472, 472, 517, 582, 611], "X": [119, 119, 132, 137, 137, 176, 176, 191, 193, 219, 219, 227, 232, 241, 255, 272, 272, 276, 276, 287, 287, 297, 312, 312, 313, 314, 332, 332, 332, 332, 337, 353, 380, 380, 416, 422, 424, 424, 437, 481, 491, 491, 515, 529, 611]}, "dispersion_cm-1": {"(ζ, 0, 0)": {"ζ = 0": [0, 0, 0, 120, 120, 120, 170, 170, 170, 195, 195, 217, 217, 217, 269, 269, 272, 288, 288, 296, 296, 296, 300, 300, 300, 321, 325, 325, 336, 336, 336, 387, 395, 404, 404, 426, 442, 442, 446, 446, 487, 487, 487, 597, 607], "ζ = 1/2": [76, 76, 125, 128, 135, 135, 168, 168, 193, 194, 210, 225, 225, 229, 261, 261, 273, 285, 285, 294, 294, 297, 308, 308, 325, 326, 326, 328, 336, 339, 339, 353, 387, 387, 402, 422, 433, 433, 440, 467, 487, 493, 493, 576, 610], "ζ = 1": [119, 119, 132, 137, 137, 176, 176, 191, 193, 219, 219, 227, 232, 241, 255, 272, 272, 276, 276, 287, 287, 297, 312, 312, 313, 314, 332, 332, 332, 332, 337, 353, 380, 380, 416, 422, 424, 424, 437, 481, 491, 491, 515, 529, 611]}, "(ζ, ζ, 0)": {"ζ = 0": [0, 0, 0, 120, 120, 120, 170, 170, 170, 195, 195, 217, 217, 217, 269, 269, 272, 288, 288, 296, 296, 296, 300, 300, 300, 321, 325, 325, 336, 336, 336, 387, 395, 404, 404, 426, 442, 442, 446, 446, 487, 487, 487, 597, 607], "ζ = 1/2": [99, 111, 131, 131, 143, 165, 171, 173, 186, 204, 210, 219, 240, 248, 249, 257, 282, 283, 287, 289, 295, 296, 310, 311, 314, 322, 322, 335, 335, 336, 336, 340, 382, 403, 418, 420, 429, 430, 446, 448, 468, 491, 515, 573, 611], "ζ = 1": [119, 119, 132, 137, 137, 176, 176, 191, 193, 219, 219, 227, 232, 241, 255, 272, 272, 276, 276, 287, 287, 297, 312, 312, 313, 314, 332, 332, 332, 332, 337, 353, 380, 380, 416, 422, 424, 424, 437, 481, 491, 491, 515, 529, 611]}, "(ζ, ζ, ζ)": {"ζ = 0": [0, 0, 0, 120, 120, 120, 170, 170, 170, 195, 195, 217, 217, 217, 269, 269, 272, 288, 288, 296, 296, 296, 300, 300, 300, 321, 325, 325, 336, 336, 336, 387, 395, 404, 404, 426, 442, 442, 446, 446, 487, 487, 487, 597, 607], "ζ = 1/4*": [65, 65, 113, 122, 133, 133, 169, 169, 185, 201, 201, 216, 230, 230, 262, 262, 277, 286, 286, 292, 297, 297, 304, 310, 310, 316, 331, 331, 338, 338, 339, 359, 381, 403, 403, 430, 430, 434, 451, 451, 480, 480, 503, 591, 610], "ζ = 1/2": [100, 100, 123, 147, 147, 156, 156, 187, 198, 216, 221, 221, 239, 239, 252, 252, 263, 287, 287, 289, 294, 294, 306, 314, 314, 317, 327, 333, 333, 338, 338, 340, 371, 418, 418, 425, 425, 440, 440, 444, 472, 472, 517, 582, 611]}}, "density_of_states": {"bin_width_cm-1": 40, "percent_of_modes": [0, 1, 3, 9, 7, 9, 9, 19, 14, 3, 11, 5, 5, 1, 1, 2]}, "mean_frequency_cm-1": 310, "mean_frequency_by_element_cm-1": {"Ca": 233, "Zr": 236, "O": 377}, "debye_temperature_of_the_mean_frequency_K": 595, "widest_gap_cm-1": 12, "branch_groups": [{"branches": 43, "range_cm-1": [0, 517], "kinetic_energy_percent": {"O": 52, "Ca": 41}}, {"branches": 1, "range_cm-1": [529, 597], "kinetic_energy_percent": {"O": 78, "Ca": 12}}, {"branches": 1, "range_cm-1": [607, 611], "kinetic_energy_percent": {"O": 96}}], "zero_point_energy_meV_per_atom": 57.6, "vibrational_free_energy_meV_per_atom": {"50 K": 58, "100 K": 57, "200 K": 48, "298 K": 32, "600 K": -56, "1000 K": -229}, "vibrational_entropy_J_per_K_mol_atoms": {"50 K": 0.6, "100 K": 3.6, "200 K": 12.1, "298 K": 19.6, "600 K": 35.2, "1000 K": 47.5}, "isochoric_heat_capacity_J_per_K_mol_atoms": {"50 K": 1.8, "100 K": 7.7, "200 K": 16.7, "298 K": 20.5, "600 K": 23.7, "1000 K": 24.5}, "isochoric_specific_heat_at_298_K_J_per_g_K": 0.668, "mean_on_site_force_constant_N_per_m": {"Ca": 146, "Zr": 388, "O": 144}, "rms_displacement_along_one_axis_at_298_K_Å": {"Ca": 0.076, "Zr": 0.058, "O": 0.076}, "rms_displacement_along_one_axis_at_0_K_Å": {"Ca": 0.046, "Zr": 0.032, "O": 0.056}}, "structure": {"cell": {"a": 9.542}, "sites": [["Ca", "24d", 0, 0.25, 0.25], ["Zr", "4a", 0, 0, 0], ["O", "8c", 0.25, 0.25, 0.25], ["O", "24e", 0.2214, 0, 0]], "relaxed_in": "r²SCAN", "starting_structure": "a calculated one, made by putting other elements into a structure from the Materials Project or the Crystallography Open Database and relaxing it with the learned potential PET-OMat"}, "ground_state": {"method": "r²SCAN", "program": "dft", "energy_above_hull_meV_per_atom": 16, "magnetic_order": "none"}, "notes_on_the_results": {"notes": ["The optical frequencies at Γ are without the shift of the longitudinal modes, which takes none above the highest.", "The zone's boundary is listed only where a wave doubles the cell. The softest mode there has 56% of its kinetic energy on Ca, 26% on Zr and 18% on O, and moves the atoms mostly across the wavevector. Ca moves furthest."]}, "run_times": {"this_property": ["r²SCAN single point, 7 runs (15 atoms, 4×4×4 k-mesh): 7 to 23 s each on 4 vCPUs (AMD EPYC), summing to 1.8 min.", "r²SCAN single point, 27 runs: from 13 s (30 atoms, 32 k-points) to 33 s (60 atoms, 16 k-points) on 16 vCPUs (AMD EPYC), summing to 9.9 min.", "r²SCAN DFPT permittivity and Born charges with their ground state (15 atoms, 4×4×4 k-mesh, further k-points of its own for the field's response): 11 s on 16 vCPUs (AMD EPYC).", "phonopy, phonon spectrum and thermal properties from given force constants (15 atoms): 4 s on 4 vCPUs (AMD EPYC).", "phonopy, phonon density of states from given force constants (15 atoms): 4 s on 4 vCPUs (AMD EPYC).", "phonopy, phonon dispersion from given force constants (15 atoms): 3 s on 4 vCPUs (AMD EPYC).", "Together these used 2.8 vCPU-hours."]}}